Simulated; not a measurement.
{"material": "amorphous SiO₂/largely crystalline HfO₂ with an oxide layer of 75% Ge and 25% Ce", "family": "dipole layers between amorphous silica and largely crystalline hafnia", "design": {"dopant": "Ge", "codopant": "Ce", "share": 25}, "added_cations_1e14_per_cm2": {"Ce": 1.81, "Ge": 5.44}, "method": "Learned potentials made this structure. NEP89 quenched the two films, and PET-MAD relaxed them, and then, with every mass set to 25 u, melted the middle of the stack at 5000 K, held it at 3200 K for 4.5 ps, cooled it to 1400 K in 9 ps and then to 100 K, and relaxed it. r²SCAN at 500 eV (PAW, Γ point, dipole correction) then relaxed it for up to 12 steps, towards 0.12 eV/Å. Atoms tagged 0 stayed where the potentials put them, and those tagged 2 moved as one body. The undoped stacks' and crystalline oxides' values were calculated beforehand in the DFT code, with the same PAW files. A threshold shift is the vacuum step of a blank, which is the same stack with a layer of HfO₂, less this stack's.", "check_against_measurements": "This method missed its check: for six elements, differences between mean shifts were 0.32 V off, where 0.25 was allowed and predicting no change gives 0.44. That supports a large change's direction, and not its size. The other quantities are unchecked. No measured shift was compared for Ce. No measured shift was compared for Ge.", "limits": "There is no silicon channel, gate metal or fixed charge, and the layer was put at the interface by hand. The potentials have no explicit long-range electrostatics. PET-MAD's energies favour large dipoles more than r²SCAN's do, so it probably exaggerates differences between layers. The slab's free faces can set its gap. The melt's height is fixed by an assumed volume for each oxide, which the added thickness mostly repeats.", "note": "This is one small glass. Its step scatters from glass to glass by 0.6 to 1.2 V, depending on the layer, so only the mean of many is a prediction. A state's shares are as the DFT code divides it among the atoms, and another division would give other shares.", "zero_of_the_shifts": "The blank only adds HfO₂ to HfO₂, which should shift nothing, yet its vacuum step lies 0.26 ± 0.05 V from that of the stack with no layer, for an unknown cause. So the zero of these shifts is unsure by about that much, and those from the blank were mostly more negative than the measured ones.", "threshold_shift_of_all_cells_V": {"mean": -0.281, "standard_error": 0.07, "cells": 121, "mean_from_the_stack_with_no_layer": -0.006}, "r2SCAN": {"vacuum_step_hafnia_less_silica_eV": -2.277, "slab_gap_eV": 0.432, "highest_filled_state_shares": {"Si": 0.05, "O": 0.95, "Hf": 0.0, "Ge": 0.0, "Ce": 0.0}, "lowest_empty_state_shares": {"Si": 0.0, "O": 0.03, "Hf": 0.0, "Ge": 0.0, "Ce": 0.97}, "threshold_shift_V": 0.661, "largest_force_left_eV_per_angstrom": 0.081, "dopants": {"Ce": {"effective_coordination_number": 4.65, "oxygen_bond_angstrom": 2.256, "share_of_its_oxygens_on_Si": 0.27, "share_of_its_oxygens_on_Hf": 0.64}, "Ge": {"effective_coordination_number": 4.02, "oxygen_bond_angstrom": 1.764, "share_of_its_oxygens_on_Si": 0.29, "share_of_its_oxygens_on_Hf": 0.52}}, "Si_O_Si_bridges": 44, "oxygens_on_one_Si": 9, "O_O_bonds": 0}, "structure_from_the_learned_potentials": {"cell_angstrom": [10.5, 10.5, 29.0], "elements": "Si O Si O O O O O O Si O O O O Si Si O Si O Si O O O O Si O Si Si O O Si O O Si Si Si O O O Si O Si O O O Si Si Si Si O O O O O O O O O O O Si Si O O Si O O Si O O O O Hf O O O O O O O O O O O Hf Hf Hf O Hf O O O O O Hf Hf O O Hf O Hf O O O Hf O O O O Hf Hf O O Hf O O O O Hf Hf O O Hf Hf O O Hf O O Hf O O O Hf Hf O O O Hf O Hf O Hf O Ge O Ge O O O O O O Ge O Ce Ge Ge Ge O O O O O O O Ce O", "tags": "111010101100101011100001100001100000100110101101111001101110001000011100111121222112111212221112212122221211222122212111211211122111122112212222111111111111111111111111", "positions_angstrom": [[4.478, 9.089, 12.883], [6.635, 0.949, 11.729], [2.234, 7.204, 13.179], [9.895, 1.526, 6.082], [4.574, 6.288, 15.924], [2.95, 8.216, 5.36], [4.526, 9.305, 14.493], [3.954, 6.67, 8.785], [6.478, 3.609, 12.468], [7.137, 2.068, 12.726], [7.539, 0.433, 5.314], [5.524, 9.154, 5.285], [2.459, 5.732, 13.831], [8.316, 4.594, 7.726], [7.289, 9.86, 11.408], [4.426, 3.384, 8.608], [8.782, 2.203, 12.442], [7.168, 4.896, 8.806], [10.284, 1.161, 10.244], [0.412, 2.685, 6.625], [1.203, 8.597, 7.272], [1.874, 0.763, 8.25], [1.94, 2.366, 6.209], [6.134, 6.042, 11.472], [6.525, 7.296, 10.4], [10.326, 4.081, 6.06], [7.068, 9.426, 5.756], [8.041, 10.284, 8.355], [0.317, 2.795, 8.254], [5.321, 8.328, 10.005], [9.725, 0.988, 11.803], [9.375, 7.399, 7.306], [2.1, 6.208, 6.855], [9.219, 7.242, 5.688], [4.06, 9.236, 6.015], [2.875, 1.327, 7.06], [9.488, 7.46, 14.376], [3.12, 4.274, 8.28], [8.546, 5.795, 5.363], [7.243, 4.846, 11.729], [5.937, 9.264, 12.321], [1.636, 7.568, 6.082], [7.664, 8.173, 11.079], [5.764, 4.244, 8.255], [7.729, 4.357, 10.263], [3.272, 3.071, 11.185], [8.265, 1.59, 6.191], [4.06, 8.237, 9.017], [1.444, 7.559, 10.232], [4.5, 2.873, 10.14], [7.444, 10.241, 9.8], [0.289, 7.352, 5.155], [3.415, 0.221, 6.016], [6.949, 6.488, 9.045], [2.673, 8.574, 9.816], [9.588, 9.929, 8.019], [8.349, 5.388, 12.826], [3.261, 2.197, 12.565], [9.872, 0.464, 18.205], [7.849, 1.303, 7.77], [10.303, 8.498, 8.069], [2.657, 5.803, 8.329], [1.577, 6.106, 9.493], [7.112, 9.356, 7.388], [8.732, 4.411, 6.182], [4.313, 8.902, 7.566], [8.168, 8.371, 5.154], [0.984, 1.765, 9.308], [3.817, 7.553, 12.771], [0.075, 8.172, 9.634], [4.19, 2.051, 7.706], [7.878, 3.098, 5.689], [4.242, 10.258, 18.304], [4.821, 3.742, 15.659], [0.533, 8.218, 19.307], [2.236, 0.683, 14.696], [0.831, 4.315, 23.845], [4.229, 3.354, 19.844], [4.332, 4.316, 23.845], [0.832, 9.565, 23.846], [9.584, 1.906, 21.836], [4.379, 0.811, 20.125], [0.705, 3.237, 19.354], [7.832, 9.564, 23.845], [6.066, 2.167, 16.078], [4.296, 4.762, 17.418], [6.179, 7.208, 19.719], [4.334, 9.564, 23.845], [2.476, 7.109, 19.695], [6.083, 9.881, 22.026], [6.081, 1.908, 21.836], [9.584, 9.881, 22.025], [8.119, 8.178, 19.263], [2.898, 8.995, 19.259], [0.967, 4.588, 17.58], [2.582, 8.414, 23.416], [4.329, 7.124, 23.783], [4.367, 6.356, 20.162], [9.583, 3.164, 23.418], [0.704, 5.951, 16.125], [4.333, 5.749, 22.315], [7.835, 4.315, 23.846], [7.835, 7.122, 23.786], [4.334, 1.874, 23.792], [9.619, 6.856, 19.719], [2.582, 4.633, 22.027], [7.745, 6.077, 16.024], [8.58, 2.975, 18.483], [9.583, 4.628, 22.023], [6.083, 3.164, 23.419], [9.583, 8.413, 23.417], [6.036, 1.004, 18.133], [0.833, 7.122, 23.79], [4.334, 0.502, 22.32], [2.577, 7.16, 21.832], [4.557, 0.755, 16.333], [0.833, 1.874, 23.791], [2.49, 0.913, 18.224], [7.724, 4.824, 17.743], [1.138, 9.783, 18.184], [2.584, 1.912, 21.837], [6.0, 3.596, 18.041], [9.731, 1.788, 19.749], [2.583, 3.166, 23.42], [0.914, 0.71, 20.232], [2.881, 9.321, 16.852], [2.5, 2.316, 19.613], [6.084, 4.632, 22.027], [6.084, 7.157, 21.834], [5.867, 2.216, 19.731], [7.744, 5.786, 20.128], [0.879, 5.89, 20.249], [7.831, 0.925, 20.162], [7.834, 0.499, 22.318], [0.832, 5.751, 22.316], [6.586, 1.822, 14.235], [7.816, 3.547, 16.134], [7.833, 1.872, 23.788], [0.834, 0.501, 22.319], [8.026, 1.021, 16.374], [7.835, 5.748, 22.316], [9.586, 7.157, 21.834], [6.083, 8.414, 23.415], [2.584, 9.885, 22.028], [2.288, 0.798, 12.958], [9.593, 5.51, 18.209], [6.145, 7.088, 16.024], [1.358, 7.334, 11.827], [5.646, 8.955, 18.984], [6.101, 6.178, 17.93], [1.948, 2.575, 10.357], [6.687, 8.657, 16.511], [0.125, 8.81, 16.675], [0.374, 7.542, 15.51], [3.241, 9.992, 12.282], [4.433, 5.148, 13.609], [8.127, 6.428, 14.223], [9.037, 2.385, 16.771], [3.432, 10.216, 15.468], [3.525, 4.559, 11.769], [2.641, 5.971, 18.067], [6.414, 6.919, 14.173], [0.608, 0.887, 12.642], [8.827, 10.165, 12.014], [1.611, 8.129, 14.358], [0.094, 3.047, 16.529], [7.723, 9.892, 18.0], [2.728, 3.525, 17.653]]}, "structure_after_r2SCAN": {"cell_angstrom": [10.5, 10.5, 29.0], "elements": "Si O Si O O O O O O Si O O O O Si Si O Si O Si O O O O Si O Si Si O O Si O O Si Si Si O O O Si O Si O O O Si Si Si Si O O O O O O O O O O O Si Si O O Si O O Si O O O O Hf O O O O O O O O O O O Hf Hf Hf O Hf O O O O O Hf Hf O O Hf O Hf O O O Hf O O O O Hf Hf O O Hf O O O O Hf Hf O O Hf Hf O O Hf O O Hf O O O Hf Hf O O O Hf O Hf O Hf O Ge O Ge O O O O O O Ge O Ce Ge Ge Ge O O O O O O O Ce O", "tags": "111010101100101011100001100001100000100110101101111001101110001000011100111121222112111212221112212122221211222122212111211211122111122112212222111111111111111111111111", "positions_angstrom": [[4.575, 9.125, 12.835], [6.761, 1.044, 11.643], [2.366, 7.278, 13.125], [9.895, 1.526, 6.082], [4.878, 6.315, 15.831], [2.95, 8.216, 5.36], [4.65, 9.279, 14.448], [3.954, 6.67, 8.785], [6.639, 3.669, 12.506], [7.283, 2.112, 12.675], [7.539, 0.433, 5.314], [5.524, 9.154, 5.285], [2.627, 5.834, 13.835], [8.316, 4.594, 7.726], [7.356, 9.901, 11.398], [4.426, 3.384, 8.608], [8.924, 2.23, 12.431], [7.166, 4.899, 8.789], [10.365, 1.13, 10.26], [0.412, 2.685, 6.625], [1.203, 8.597, 7.272], [1.874, 0.763, 8.25], [1.94, 2.366, 6.209], [6.196, 6.042, 11.486], [6.551, 7.313, 10.402], [10.326, 4.081, 6.06], [7.068, 9.426, 5.756], [8.041, 10.284, 8.355], [0.317, 2.795, 8.254], [5.317, 8.314, 10.03], [9.816, 0.974, 11.806], [9.375, 7.399, 7.306], [2.1, 6.208, 6.855], [9.219, 7.242, 5.688], [4.06, 9.236, 6.015], [2.875, 1.327, 7.06], [9.705, 7.628, 14.205], [3.12, 4.274, 8.28], [8.546, 5.795, 5.363], [7.357, 4.884, 11.689], [6.018, 9.392, 12.298], [1.636, 7.568, 6.082], [7.685, 8.175, 11.109], [5.764, 4.244, 8.255], [7.757, 4.349, 10.228], [3.29, 3.094, 11.176], [8.265, 1.59, 6.191], [4.07, 8.236, 9.014], [1.456, 7.566, 10.215], [4.519, 2.889, 10.145], [7.454, 10.205, 9.791], [0.289, 7.352, 5.155], [3.415, 0.221, 6.016], [6.954, 6.492, 9.052], [2.68, 8.583, 9.802], [9.588, 9.929, 8.019], [8.53, 5.474, 12.682], [3.3, 2.21, 12.539], [10.189, 0.608, 18.098], [7.849, 1.303, 7.77], [10.303, 8.498, 8.069], [2.657, 5.803, 8.329], [1.581, 6.106, 9.495], [7.112, 9.356, 7.388], [8.732, 4.411, 6.182], [4.313, 8.902, 7.566], [8.168, 8.371, 5.154], [1.014, 1.778, 9.298], [3.947, 7.585, 12.686], [0.076, 8.169, 9.636], [4.19, 2.051, 7.706], [7.878, 3.098, 5.689], [4.584, 10.392, 18.203], [5.082, 3.782, 15.633], [0.908, 8.37, 19.138], [2.418, 0.761, 14.696], [1.19, 4.574, 23.687], [4.576, 3.583, 19.465], [4.691, 4.574, 23.687], [1.19, 9.823, 23.688], [9.942, 2.165, 21.678], [4.743, 1.047, 19.958], [1.027, 3.442, 19.192], [8.191, 9.822, 23.687], [6.35, 2.262, 15.989], [4.592, 4.789, 17.436], [6.547, 7.386, 19.549], [4.692, 9.823, 23.687], [2.83, 7.292, 19.546], [6.442, 10.14, 21.868], [6.439, 2.167, 21.678], [9.942, 10.14, 21.867], [8.495, 8.364, 19.045], [3.263, 9.188, 19.192], [1.265, 4.795, 17.425], [2.94, 8.672, 23.258], [4.688, 7.383, 23.625], [4.732, 6.536, 20.001], [9.942, 3.423, 23.26], [0.94, 6.212, 16.05], [4.692, 6.008, 22.157], [8.193, 4.574, 23.688], [8.194, 7.381, 23.628], [4.692, 2.133, 23.635], [9.96, 7.031, 19.565], [2.941, 4.892, 21.869], [8.043, 6.192, 15.808], [8.976, 3.118, 18.208], [9.942, 4.887, 21.865], [6.442, 3.423, 23.261], [9.942, 8.672, 23.259], [6.428, 1.148, 17.944], [1.191, 7.381, 23.632], [4.693, 0.761, 22.162], [2.935, 7.418, 21.674], [4.853, 0.792, 16.222], [1.192, 2.132, 23.633], [2.828, 1.075, 18.079], [8.079, 4.964, 17.489], [1.453, 9.968, 18.071], [2.943, 2.17, 21.68], [6.444, 3.742, 17.918], [10.062, 2.001, 19.569], [2.941, 3.425, 23.262], [1.255, 0.932, 20.072], [3.109, 9.419, 16.795], [2.825, 2.515, 19.408], [6.442, 4.89, 21.87], [6.442, 7.416, 21.676], [6.279, 2.356, 19.539], [8.11, 6.028, 20.032], [1.225, 6.085, 20.094], [8.146, 1.233, 20.02], [8.192, 0.758, 22.16], [1.191, 6.01, 22.158], [6.758, 1.786, 14.169], [8.112, 3.663, 15.876], [8.191, 2.131, 23.63], [1.193, 0.76, 22.161], [8.449, 1.136, 16.154], [8.194, 6.007, 22.158], [9.944, 7.416, 21.676], [6.441, 8.673, 23.258], [2.942, 10.144, 21.87], [2.359, 0.807, 12.952], [9.895, 5.659, 18.082], [6.416, 7.174, 15.886], [1.432, 7.342, 11.818], [6.024, 9.123, 18.81], [6.488, 6.337, 17.779], [1.964, 2.619, 10.348], [6.995, 8.76, 16.319], [0.254, 9.033, 16.569], [0.534, 7.766, 15.4], [3.316, 10.011, 12.269], [4.588, 5.239, 13.57], [8.344, 6.595, 14.013], [9.391, 2.562, 16.491], [3.656, 10.3, 15.403], [3.594, 4.565, 11.806], [2.977, 6.086, 17.952], [6.633, 7.072, 14.036], [0.671, 0.828, 12.69], [8.887, 10.174, 12.02], [1.81, 8.286, 14.27], [0.43, 3.275, 16.291], [8.149, 9.991, 17.671], [2.969, 3.645, 17.471]]}, "run_times": ["melt and quench of 2 cells with the learned potential PET-MAD, 64 runs (168 atoms): 2,099 to 6,248 s each on 4 vCPUs (AMD EPYC, Intel Xeon).", "r²SCAN relaxation, 127 runs (168 atoms): 336 to 10,335 s each on 16 vCPUs (AMD EPYC, Intel Xeon).", "HSE06 single point, 4 runs (168 atoms): 605 to 1,280 s each on 16 vCPUs (AMD EPYC, Intel Xeon)."]}